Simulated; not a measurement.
{"material": "amorphous SiO₂/largely crystalline HfO₂ with an oxide layer of 50% Dy and 50% Ta", "family": "dipole layers between amorphous silica and largely crystalline hafnia", "design": {"dopant": "Ta", "codopant": "Dy", "share": 50}, "added_cations_1e14_per_cm2": {"Dy": 3.63, "Ta": 3.63}, "method": "Learned potentials made this structure. NEP89 quenched the two films, and PET-MAD relaxed them, and then, with every mass set to 25 u, melted the middle of the stack at 5000 K, held it at 3200 K for 4.5 ps, cooled it to 1400 K in 9 ps and then to 100 K, and relaxed it. r²SCAN in our DFT code at 500 eV (PAW, Γ point, dipole correction) then relaxed it for up to 12 steps, towards 0.12 eV/Å. Atoms tagged 0 stayed where the potentials put them, and those tagged 2 moved as one body. The undoped stacks' and crystalline oxides' values were calculated beforehand in our DFT code, with the same PAW files. A threshold shift is the vacuum step of a blank, which is the same stack with a layer of HfO₂, less this stack's. The learned potential is poor for open 4f shells, so it melted Y in place of Dy, and only the DFT relaxation tells the two apart. There Dy is trivalent, with its 4f electrons held in the core, so their levels are left out of the gap.", "check_against_measurements": "This method missed its check: for six elements, differences between mean shifts were 0.32 V off, where 0.25 was allowed and predicting no change gives 0.44. That supports a large change's direction, and not its size. The other quantities are unchecked. Measured with Dy alone, in other stacks: about −0.25 V from a 1 nm cap, of which an unknown share reached the interface (Van Elshocht et al., Journal of Vacuum Science and Technology B 27, 209, 2009).", "limits": "There is no silicon channel, gate metal or fixed charge, and the layer was put at the interface by hand. The potentials have no explicit long-range electrostatics. PET-MAD's energies favour large dipoles more than r²SCAN's do, so it probably exaggerates differences between layers. The slab's free faces can set its gap. The melt's height is fixed by an assumed volume for each oxide, which the added thickness mostly repeats.", "note": "This is one small glass. Its step scatters from glass to glass by 0.6 to 1.2 V, depending on the layer, so only the mean of many is a prediction. A state's shares are as our DFT code divides it among the atoms, and another division would give other shares.", "caution": "Some of these results are doubtful; see the notes after them.", "zero_of_the_shifts": "The blank only adds HfO₂ to HfO₂, which should shift nothing, yet its vacuum step lies 0.26 ± 0.05 V from that of the stack with no layer, for an unknown cause. So the zero of these shifts is unsure by about that much, and those from the blank were mostly more negative than the measured ones. This layer's mean shift is negative from the blank and positive from the stack with no layer, so the calculation doesn't show which way it moves a threshold.", "threshold_shift_of_all_cells_V": {"mean": -0.116, "standard_error": 0.074, "cells": 128, "mean_from_the_stack_with_no_layer": 0.149}, "r2SCAN": {"vacuum_step_hafnia_less_silica_eV": -1.942, "slab_gap_eV": 3.994, "highest_filled_state_shares": {"O": 0.94, "Si": 0.02, "Hf": 0.01, "Dy": 0.03, "Ta": 0.0}, "lowest_empty_state_shares": {"O": 0.4, "Si": 0.0, "Hf": 0.28, "Dy": 0.0, "Ta": 0.32}, "threshold_shift_V": 0.554, "largest_force_left_eV_per_angstrom": 0.074, "dopants": {"Dy": {"effective_coordination_number": 5.73, "oxygen_bond_angstrom": 2.274, "share_of_its_oxygens_on_Si": 0.15, "share_of_its_oxygens_on_Hf": 0.6}, "Ta": {"effective_coordination_number": 4.84, "oxygen_bond_angstrom": 1.944, "share_of_its_oxygens_on_Si": 0.0, "share_of_its_oxygens_on_Hf": 0.56}}, "Si_O_Si_bridges": 47, "oxygens_on_one_Si": 2, "O_O_bonds": 0}, "structure_from_the_learned_potentials": {"cell_angstrom": [10.5, 10.5, 29.0], "elements": "O O O Si O O Si Si O O O O O O Si O O Si Si O O O Si O O Si Si Si Si O O O Si Si O O O O O O O O O Si O Si O O O O O O Si Si Si O Si O Si O Si O O Si O Si Si O O O O O O O Hf O O O Hf O O O Hf O O O O Hf Hf Hf O Hf Hf Hf O Hf Hf O Hf O Hf Hf O O O Hf Hf O O O O O Hf O O O Hf O O O Hf Hf O Hf O Hf Hf O O O O O O O O O Hf O O O O O O O Dy Ta O O Dy O O O O O Ta O Dy Ta O Ta O O O Dy O O O O", "tags": "001010111011001110000110000011110101011110001100110011000111111100001100212122211211121222112121112111212212211112122212222121111112221122221212111111111111111111111111", "positions_angstrom": [[1.993, 1.491, 8.611], [4.124, 2.274, 7.214], [1.778, 9.299, 12.011], [9.264, 4.665, 5.69], [8.556, 8.814, 9.738], [5.684, 2.677, 5.183], [4.731, 10.079, 9.256], [3.812, 4.058, 10.883], [8.237, 0.768, 10.154], [8.797, 4.752, 7.244], [7.241, 8.401, 12.081], [0.98, 5.731, 9.414], [2.145, 7.383, 7.674], [10.11, 0.345, 8.366], [6.476, 5.36, 10.292], [9.824, 8.48, 12.24], [3.55, 3.603, 9.368], [0.971, 0.713, 7.604], [4.201, 2.12, 5.608], [4.209, 0.537, 5.246], [8.827, 8.846, 5.699], [4.263, 2.811, 11.787], [8.703, 10.261, 8.977], [0.707, 1.694, 6.321], [6.186, 9.282, 5.679], [2.077, 8.446, 6.441], [9.853, 7.606, 6.009], [4.667, 9.713, 6.067], [4.864, 1.36, 11.453], [4.147, 8.085, 12.159], [7.64, 4.816, 11.287], [6.599, 4.592, 8.861], [0.854, 7.152, 8.639], [8.897, 3.815, 11.031], [7.365, 2.613, 7.313], [5.003, 5.155, 10.909], [4.688, 10.034, 7.655], [3.439, 9.381, 9.937], [1.101, 6.715, 11.893], [0.698, 8.254, 9.839], [3.963, 0.228, 12.17], [10.065, 7.369, 7.636], [2.804, 2.816, 5.035], [7.881, 3.848, 8.231], [4.807, 1.105, 9.83], [7.968, 1.14, 11.723], [1.689, 9.894, 7.046], [1.978, 3.761, 7.312], [10.307, 4.474, 11.397], [6.744, 6.898, 9.973], [3.549, 8.567, 5.766], [7.71, 10.076, 7.703], [3.35, 9.322, 11.583], [1.08, 5.374, 11.015], [2.926, 2.761, 8.181], [8.186, 3.61, 5.016], [1.425, 3.113, 5.927], [6.03, 9.364, 9.886], [8.504, 8.968, 13.016], [8.506, 0.087, 12.819], [7.151, 8.365, 10.441], [8.751, 2.525, 11.974], [6.391, 1.35, 11.934], [0.699, 8.222, 11.479], [9.304, 6.249, 5.273], [7.235, 2.443, 5.691], [7.643, 9.903, 6.092], [7.726, 0.898, 5.4], [8.848, 3.409, 9.453], [2.425, 4.615, 11.44], [0.268, 4.088, 5.356], [0.856, 7.983, 5.458], [8.317, 4.849, 23.931], [5.015, 0.854, 16.527], [1.773, 3.096, 23.555], [8.381, 8.418, 14.52], [8.315, 1.349, 23.927], [0.301, 10.097, 22.17], [9.688, 8.346, 22.456], [3.654, 2.682, 18.145], [9.361, 10.095, 18.345], [0.299, 3.098, 22.168], [5.433, 8.438, 18.675], [6.543, 10.218, 18.344], [1.524, 1.358, 20.21], [3.024, 10.104, 21.972], [4.153, 8.406, 20.356], [1.774, 10.097, 23.557], [1.774, 6.595, 23.551], [7.024, 6.596, 23.559], [6.816, 1.397, 20.1], [2.591, 3.085, 19.894], [4.44, 8.349, 22.453], [2.69, 10.089, 19.918], [3.068, 8.349, 23.923], [8.007, 10.111, 19.871], [8.111, 6.676, 19.816], [6.891, 4.83, 20.007], [7.02, 3.096, 23.556], [1.376, 10.312, 18.266], [7.902, 3.088, 19.889], [0.055, 4.794, 18.13], [0.625, 1.348, 23.983], [9.035, 2.755, 18.227], [3.068, 4.846, 23.921], [9.687, 1.347, 22.456], [0.054, 1.305, 18.737], [5.876, 8.35, 23.983], [5.55, 3.096, 22.165], [6.031, 10.039, 14.3], [9.365, 1.342, 20.362], [3.938, 3.286, 14.941], [5.269, 1.314, 18.627], [3.026, 6.598, 21.967], [1.598, 8.346, 19.903], [5.552, 6.598, 22.169], [4.435, 1.346, 22.456], [0.627, 4.85, 23.981], [1.105, 3.028, 18.294], [8.275, 10.097, 21.972], [7.023, 10.097, 23.555], [9.686, 4.847, 22.456], [8.318, 8.347, 23.929], [5.416, 5.074, 18.543], [0.627, 8.344, 23.982], [2.638, 6.554, 19.864], [0.23, 8.408, 18.319], [6.492, 6.148, 14.492], [9.405, 8.312, 20.298], [6.75, 3.377, 14.918], [9.415, 4.901, 19.952], [8.274, 6.597, 21.973], [0.302, 6.596, 22.162], [5.876, 4.847, 23.98], [4.104, 1.331, 20.306], [3.969, 6.85, 18.32], [4.439, 4.847, 22.451], [5.874, 1.346, 23.982], [3.021, 3.092, 21.968], [3.066, 1.348, 23.931], [4.138, 4.8, 20.165], [8.272, 3.1, 21.971], [1.597, 4.807, 20.028], [5.554, 10.098, 22.163], [7.879, 6.889, 16.048], [6.518, 10.392, 15.977], [3.969, 5.988, 14.557], [1.523, 4.639, 16.339], [2.692, 10.105, 16.362], [3.738, 8.477, 15.542], [9.189, 6.946, 18.019], [1.163, 8.409, 16.553], [7.817, 1.331, 16.215], [1.931, 1.618, 15.963], [7.712, 3.273, 16.521], [6.41, 8.512, 16.563], [2.696, 6.7, 16.293], [5.278, 4.774, 15.183], [6.415, 3.035, 18.149], [2.762, 3.203, 16.392], [1.23, 6.464, 18.253], [9.155, 4.566, 16.499], [6.874, 8.434, 20.131], [5.187, 7.921, 13.96], [6.615, 5.001, 16.741], [3.96, 10.004, 18.345], [6.534, 6.727, 18.458], [4.182, 4.831, 16.869]]}, "structure_after_r2SCAN": {"cell_angstrom": [10.5, 10.5, 29.0], "elements": "O O O Si O O Si Si O O O O O O Si O O Si Si O O O Si O O Si Si Si Si O O O Si Si O O O O O O O O O Si O Si O O O O O O Si Si Si O Si O Si O Si O O Si O Si Si O O O O O O O Hf O O O Hf O O O Hf O O O O Hf Hf Hf O Hf Hf Hf O Hf Hf O Hf O Hf Hf O O O Hf Hf O O O O O Hf O O O Hf O O O Hf Hf O Hf O Hf Hf O O O O O O O O O Hf O O O O O O O Dy Ta O O Dy O O O O O Ta O Dy Ta O Ta O O O Dy O O O O", "tags": "001010111011001110000110000011110101011110001100110011000111111100001100212122211211121222112121112111212212211112122212222121111112221122221212111111111111111111111111", "positions_angstrom": [[1.993, 1.491, 8.611], [4.124, 2.274, 7.214], [1.783, 9.364, 11.962], [9.264, 4.665, 5.69], [8.585, 8.876, 9.762], [5.684, 2.677, 5.183], [4.766, 10.122, 9.241], [3.798, 4.085, 10.855], [8.192, 0.854, 10.076], [8.797, 4.752, 7.244], [7.315, 8.368, 12.044], [0.98, 5.731, 9.417], [2.145, 7.383, 7.674], [10.11, 0.345, 8.366], [6.43, 5.365, 10.252], [9.898, 8.361, 12.287], [3.568, 3.603, 9.353], [0.971, 0.713, 7.604], [4.201, 2.12, 5.608], [4.209, 0.537, 5.246], [8.827, 8.846, 5.699], [4.378, 2.888, 11.748], [8.698, 10.302, 8.96], [0.707, 1.694, 6.321], [6.186, 9.282, 5.679], [2.077, 8.446, 6.441], [9.853, 7.606, 6.009], [4.667, 9.713, 6.067], [4.932, 1.41, 11.432], [4.152, 8.144, 12.009], [7.513, 4.76, 11.304], [6.577, 4.579, 8.842], [0.854, 7.152, 8.639], [8.86, 3.886, 11.044], [7.365, 2.613, 7.313], [4.928, 5.254, 10.834], [4.688, 10.034, 7.655], [3.418, 9.518, 9.89], [1.282, 6.738, 11.869], [0.699, 8.249, 9.839], [3.969, 0.314, 12.125], [10.065, 7.369, 7.636], [2.804, 2.816, 5.035], [7.881, 3.848, 8.231], [4.926, 1.14, 9.814], [8.009, 1.192, 11.654], [1.689, 9.894, 7.046], [1.978, 3.761, 7.312], [10.196, 4.681, 11.446], [6.826, 6.879, 9.942], [3.549, 8.567, 5.766], [7.71, 10.076, 7.703], [3.354, 9.415, 11.524], [1.077, 5.391, 11.015], [2.926, 2.761, 8.181], [8.186, 3.61, 5.016], [1.425, 3.113, 5.927], [6.02, 9.325, 9.879], [8.578, 8.998, 12.936], [8.638, 0.088, 12.645], [7.18, 8.361, 10.398], [8.814, 2.559, 11.947], [6.446, 1.367, 11.959], [0.766, 8.218, 11.469], [9.304, 6.249, 5.273], [7.235, 2.443, 5.691], [7.643, 9.903, 6.092], [7.726, 0.898, 5.4], [8.86, 3.482, 9.468], [2.354, 4.499, 11.413], [0.268, 4.088, 5.356], [0.856, 7.983, 5.458], [8.641, 4.673, 23.557], [5.372, 0.674, 16.195], [2.096, 2.92, 23.181], [8.423, 8.63, 14.506], [8.638, 1.174, 23.552], [0.625, 9.921, 21.795], [10.011, 8.17, 22.082], [3.954, 2.49, 17.773], [9.689, 9.915, 17.992], [0.623, 2.922, 21.793], [5.737, 8.262, 18.31], [6.885, 10.022, 17.975], [1.841, 1.194, 19.837], [3.348, 9.928, 21.597], [4.473, 8.239, 19.992], [2.097, 9.921, 23.183], [2.097, 6.42, 23.176], [7.348, 6.421, 23.184], [7.142, 1.231, 19.716], [2.906, 2.937, 19.541], [4.763, 8.173, 22.079], [3.014, 9.922, 19.555], [3.391, 8.173, 23.549], [8.323, 9.94, 19.492], [8.429, 6.488, 19.447], [7.194, 4.662, 19.603], [7.344, 2.92, 23.181], [1.69, 10.124, 17.93], [8.232, 2.922, 19.496], [0.282, 4.619, 17.664], [0.948, 1.172, 23.609], [9.362, 2.597, 17.818], [3.392, 4.67, 23.547], [10.011, 1.171, 22.081], [0.395, 1.15, 18.356], [6.2, 8.175, 23.609], [5.873, 2.92, 21.791], [6.103, 9.913, 13.968], [9.691, 1.19, 19.973], [4.176, 3.074, 14.609], [5.596, 1.132, 18.243], [3.35, 6.423, 21.593], [1.928, 8.16, 19.54], [5.876, 6.423, 21.794], [4.758, 1.17, 22.081], [0.95, 4.674, 23.607], [1.42, 2.923, 17.971], [8.599, 9.921, 21.598], [7.346, 9.921, 23.181], [10.009, 4.672, 22.082], [8.642, 8.171, 23.555], [5.708, 4.923, 18.152], [0.95, 8.168, 23.608], [2.942, 6.353, 19.508], [0.543, 8.217, 17.994], [6.724, 6.019, 14.186], [9.731, 8.121, 19.926], [6.98, 3.218, 14.519], [9.723, 4.708, 19.568], [8.598, 6.421, 21.599], [0.626, 6.42, 21.787], [6.199, 4.671, 23.606], [4.43, 1.143, 19.934], [4.306, 6.655, 17.965], [4.762, 4.671, 22.077], [6.197, 1.17, 23.608], [3.344, 2.917, 21.594], [3.39, 1.173, 23.557], [4.468, 4.603, 19.783], [8.595, 2.925, 21.597], [1.94, 4.644, 19.811], [5.878, 9.922, 21.788], [8.008, 6.72, 15.83], [6.831, 10.151, 15.568], [4.188, 5.78, 14.159], [1.747, 4.445, 15.946], [2.968, 9.924, 16.054], [3.937, 8.265, 15.215], [9.511, 6.735, 17.654], [1.445, 8.224, 16.228], [8.114, 1.165, 15.793], [2.138, 1.436, 15.695], [7.971, 3.067, 16.108], [6.484, 8.316, 16.222], [2.916, 6.501, 15.926], [5.506, 4.588, 14.808], [6.741, 2.846, 17.754], [2.998, 3.014, 16.054], [1.544, 6.234, 17.907], [9.373, 4.417, 16.094], [7.2, 8.238, 19.749], [5.348, 7.756, 13.667], [6.843, 4.801, 16.358], [4.275, 9.819, 17.978], [6.894, 6.558, 18.024], [4.42, 4.658, 16.495]]}, "notes_on_the_results": {"known_limit": "Where our DFT code holds a lanthanide's 4f shell in the core, it uses pslibrary's PAW files with an added f projector. That projector was set by agreement with VASP, so a repeat in VASP isn't wholly independent. "}, "run_times": ["melt and quench of 2 cells with the learned potential PET-MAD, 64 runs (168 atoms): 2,017 to 6,355 s each on 4 vCPUs (AMD EPYC, Intel Xeon).", "r²SCAN relaxation in our DFT code, 128 runs (168 atoms): 111 to 1,017 s each on 16 vCPUs (AMD EPYC, Intel Xeon).", "HSE06 single point in our DFT code, 4 runs (168 atoms): 610 to 1,222 s each on 16 vCPUs (AMD EPYC, Intel Xeon)."]}